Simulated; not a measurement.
{"formula": "K2TiW3O12", "space_group": "R-3m", "property": "spin–orbit splittings at the band edges", "method": {"name": "r²SCAN with spin–orbit coupling", "program": "dft", "known_error": "In our tests on 11 semiconductors with no atom heavier than tellurium, r²SCAN's split-off energies were typically 5% under the measured ones (in Carrier and Wei, arXiv:cond-mat/0403409), while its gaps are usually too narrow, and its spin splittings have had only one test against measurement (Sakano et al., arXiv:1205.3005)."}, "notes": ["The bands, and so the gap, were made self-consistent with spin–orbit coupling, with no atom moved.", "The crystal has an inversion, which with time reversal keeps every level twofold, so no band's spins are split.", "Coordinates of k are in the reciprocal axes of the conventional cell.", "The remaining notes are on the crystal's structure and ground state.", "The gap in r²SCAN is typically 20 to 30% too narrow, by our tests.", "With spin–orbit coupling a gap in r²SCAN is usually too narrow, so it needn't be nearer the real one than the gap without."], "values": {"r²SCAN_gap_without_the_coupling_eV": 2.96, "r²SCAN_gap_with_the_coupling_eV": 2.8, "valence_top_at": "near k = (0.2, 0.4, 1)", "conduction_bottom_at": "Γ", "valence_spin_splitting_meV": 0, "valence_spin_splitting_coefficient_α_eV_Å": 0, "conduction_spin_splitting_meV": 0, "conduction_spin_splitting_coefficient_α_eV_Å": 0}, "structure": {"cell": {"a": 7.263, "c": 17.575}, "sites": [["K", "6c", 0, 0, 0.3512], ["Ti", "3a", 0, 0, 0], ["W", "9d", 0.5, 0, 0.5], ["O", "18h", 0.1231, 0.8769, 0.1887], ["O", "18h", 0.1255, 0.8745, 0.9356]], "relaxed_in": "r²SCAN", "starting_structure": "a calculated one from the Alexandria database"}, "ground_state": {"method": "r²SCAN", "program": "dft", "energy_above_hull_meV_per_atom": 26, "magnetic_order": "none"}, "notes_on_the_results": {"notes": ["Without the coupling, neither edge is a threefold level that lies clear of the other bands, so no split-off energy is given."]}, "run_times": {"this_property": ["r²SCAN+SOC single point with band energies (18 atoms, 50 k-points, with a search for the band edges over many further k-points): 13 s on 16 vCPUs (Intel Xeon)."]}}